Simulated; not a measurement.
{"subject": "Diffusion of one Ru adatom on W(110) under 1.5% of biaxial tension", "series": ["Adatoms on W(110) under 1.5% of biaxial tension, in which the adatom changes", "Ru adatoms on W(110), under strain, in which the biaxial strain changes"], "substrate": "The cell has W₆₄ and one adatom, in 11.12 × 11.12 Å at 109°, and is 22.2 Å high. It was cut from the bcc crystal (a = 3.162 Å in r²SCAN+rVV10), with close-packed rows along x, and its lowest 32 atoms are held. The clean slab was relaxed in each semilocal method, also from one random shake, which found nothing lower by over 0.02 eV. No other reconstruction was tried, whatever the real face does.", "method": {"r²SCAN+rVV10": "Plane-wave PAW in the DFT code, with a cutoff of 450 eV (the middle of a smooth one), 3 × 3 k-points centred on Γ, Gaussian smearing of 0.15 eV extrapolated to zero, and a dipole correction. Sites and saddles were run without spin, unless a test of each found a lower magnetic state. Each site and saddle is converged to 0.03 eV/Å on DFT's own forces, and each saddle's DFT curvature along its path is negative or nearly zero, unless a doubt says otherwise. Forces had an SCF tolerance of 1e-6 eV an atom, which is looser than the default. Each energy had the default, and the program's search for lower electronic states.", "PBEsol": "Converged in the same way at its own lattice constant (-0.2%), with a cutoff of 420 eV. Its points began at r²SCAN+rVV10's, and it had no search of its own for other sites or paths.", "RPBE": "Converged in the same way at its own lattice constant (+1.1%), with a cutoff of 420 eV. Its points began at r²SCAN+rVV10's, and it had no search of its own for other sites or paths.", "search": "The learned potential PET-MAD-S v1.6.0 and then PET-OMat-S v1.0.0, corrected to this case's 9 r²SCAN+rVV10 points, proposed the structures. From 6 unlike places it found 1 site and traced 2 paths between sites, and 1 exchange with one surface atom, of which DFT followed the lowest if it came within about 0.6 eV of the hops. Every energy here is DFT's, but which sites a saddle joins, and the stability of each point in other directions, rest on that corrected potential. An exchange that DFT didn't follow can still end far below the adatom's lowest site.", "left_out": "The energies have no zero-point or thermal part, and no spin–orbit coupling. The cell is neutral, and the surface has no defects but those named."}, "known_errors": ["No measurement on a strained, capped, alloyed or partly covered metal was compared. Against 87 measured barriers on flat faces, mostly of metals, r²SCAN+rVV10's median error is 26% (0.08 eV), more often too high than too low, which misses our mark of 20%. Between cases that share an adatom or a substrate and differ by over 0.1 eV, it has the right order in 169 of 186 pairs, with a mean error of 47% of the mean difference. The measurements have errors too, and those of different laboratories sometimes differ severalfold. On the 67 that all three have, the median errors are 25% in r²SCAN+rVV10, 26% in PBEsol and 19% in RPBE.", "Against 26 measured adsorption energies of metal atoms, nearly all on metals, r²SCAN+rVV10's median error is 26% (0.53 eV; always guessing the measured median gives 15%), and it binds too strongly in 21. That misses our mark of 10%.", "A harder search from other starts, begun on another potential, was made for 24 random cases of this sort. It changed none of 31 barriers by over 0.03 eV, and 2 more had a value in only one of the searches. Rearranged structures are only met by chance, and it met one over 0.1 eV below the usual search's lowest in 1 of those cases. In one its lowest site was 1.6 eV (20%) higher.", "In 15 random cases on flat metals, two more layers with a finer k-mesh and more vacuum changed barriers by a mean of 0.01 eV (2% of their mean size) and at most 0.03 eV, and adsorption energies by a mean of 0.04 eV (1% or less of their mean size) and at most 0.14 eV. In 1 case the larger cell gave no barrier. In one more the two cells' lowest sites were unlike structures, 2.8 eV apart.", "In 11 random cases on flat metals, a wider cell changed barriers by a mean of 0.01 eV (3% of their mean size) and at most 0.07 eV, and adsorption energies by a mean of 0.04 eV (1% of their mean size) and at most 0.11 eV. In one more the two cells' lowest sites were unlike structures, 1.1 eV apart."], "meanings": "An adsorption energy is from the clean slab and the free atom, and is negative where the atom binds. A barrier for hopping is the highest saddle on the lowest route that was found from the adatom's lowest site to a copy of it, less that site's energy. A structure counts as rearranged, and not as a site, if an atom of the slab has left its place, or if the adatom lies over 2 Å below where it would touch the slab from above (by covalent radii).", "energies_eV": {"barrier for hopping, in the easiest direction": {"r²SCAN+rVV10": 0.865, "PBEsol": 0.866, "RPBE": 0.802}, "adsorption energy": {"r²SCAN+rVV10": -6.736, "PBEsol": -7.682, "RPBE": -6.26}}, "agreement_between_methods": ["The barrier for hopping spans 0.064 eV among these 3 methods, or 8% of their mean size.", "The adsorption energy spans 1.422 eV among these 3 methods, or 21% of their mean size.", "They agree on the sign of each energy that more than one of them gives."], "rates_per_second": {"about": "At 25, 100, 250 and 400 °C, for crossing one copy of that saddle from the site that its barrier counts from, by transition-state theory with no tunnelling or recrossing. Every method takes r²SCAN+rVV10's prefactors, which treat the adatom alone, on a held slab, as a quantum harmonic oscillator. The prefactors haven't been checked against measurements, and an error of 0.1 eV in a barrier changes a rate 49-fold at 25 °C and 5.6-fold at 400 °C.", "hopping, in the easiest direction": {"prefactor": "1.6e12, 1.6e12, 1.6e12, 1.6e12 (from vibrations of 1.7, 4.0 and 7.1 THz at the site, and 4.1 and 7.2 THz across the saddle)", "r²SCAN+rVV10": "3.9e-3, 3.4e0, 7.6e3, 5.5e5", "PBEsol": "3.8e-3, 3.3e0, 7.4e3, 5.4e5", "RPBE": "4.5e-2, 2.4e1, 3.1e4, 1.6e6", "fastest_over_slowest": "12, 7.3, 4.1, 3"}}, "routes_in_r²SCAN+rVV10": {"barrier for hopping, in the easiest direction": "Routes of this height span the whole plane. On the corrected potential one of them has 1 move, of 2.8 Å, and advances by (0.9, -2.6) Å."}, "sites_and_saddles_in_r²SCAN+rVV10": {"lowest site": {"place": "a long bridge (the lattice's own site)", "nearest_neighbours_A": "2 W at 2.40, 1 W at 2.81, 1 W at 2.82", "height_over_the_clean_slab's_outermost_atom_A": 1.77, "most_displaced_atom_of_the_slab": "W, by 0.07 Å", "adatom's_Bader_charge_e": -0.66, "adatom's_Hirshfeld_moment_muB": 0.0, "change_in_the_work_function_eV": -0.35, "atoms_around_the_adatom_A": "Ru 0.00 0.00 0.00; W -0.96 -1.35 -1.74; W 0.95 1.35 -1.74; W 1.83 -1.29 -1.70; W -1.83 1.30 -1.70; W 0.00 0.00 -3.91"}, "saddle of the hop": {"energy_over_the_lowest_site_eV": 0.865, "place": "a short bridge", "nearest_neighbours_A": "2 W at 2.34", "height_over_the_clean_slab's_outermost_atom_A": 1.83, "most_displaced_atom_of_the_slab": "W, by 0.10 Å", "adatom's_Bader_charge_e": -0.57, "adatom's_Hirshfeld_moment_muB": 0.0, "change_in_the_work_function_eV": -0.3, "adatom's_rough_share_of_the_motion_along_the_path": 0.96, "atoms_around_the_adatom_A": "Ru 0.00 0.00 0.00; W -1.48 -0.02 -1.81; W 1.48 0.02 -1.81; W -0.46 -2.59 -1.77; W 0.46 2.59 -1.77; W 2.34 -2.61 -1.81; W -2.34 2.61 -1.81; W 0.45 -1.31 -3.95; W -0.45 1.31 -3.95"}}, "clean_surface": {"work_function_eV": {"r²SCAN+rVV10": 4.92, "PBEsol": 4.86, "RPBE": 4.61}, "top_layer's_d_band_centre_from_the_Fermi_level_eV": {"r²SCAN+rVV10": {"W": 0.03}}}, "free_atom": {"moment_muB": {"r²SCAN+rVV10": 4.0, "PBEsol": 4.0, "RPBE": 4.0}}, "run_times": ["r²SCAN+rVV10 relaxation of a bulk metal in the DFT code (1 atoms): 9 s on 8 vCPUs (AMD EPYC).", "r²SCAN+rVV10 relaxation of a clean slab (64 atoms): 472 s on 16 vCPUs (AMD EPYC).", "search for sites and paths on the learned potential PET-MAD-S v1.6.0 (65 atoms): 234 s on 8 vCPUs (AMD EPYC).", "r²SCAN+rVV10 single points that steer the search in the DFT code, 3 runs (65 atoms): 54 to 572 s each on 16 vCPUs (AMD EPYC, Intel Xeon).", "search for sites and paths on the learned potential PET-OMat-S v1.0.0, corrected to the DFT points so far, 3 runs (65 atoms): 124 to 166 s each on 8 vCPUs (AMD EPYC, Intel Xeon).", "r²SCAN+rVV10 points that settle a minimum, and its search for lower states, in the DFT code (65 atoms): 607 s on 16 vCPUs (Intel Xeon).", "r²SCAN+rVV10 points that settle a saddle, and its search for lower states, in the DFT code (65 atoms): 1,414 s on 16 vCPUs (AMD EPYC).", "r²SCAN+rVV10 single point of a clean slab, with the search for lower states, in the DFT code (64 atoms): 1,197 s on 16 vCPUs (AMD EPYC).", "r²SCAN+rVV10 states of a free atom in the DFT code (1 atoms): 40 s on 8 vCPUs (AMD EPYC).", "r²SCAN+rVV10 single points for the adatom's vibrations in the DFT code, 2 runs (65 atoms): 219 to 683 s each on 16 vCPUs (AMD EPYC, Intel Xeon).", "PBEsol relaxation of a bulk metal in the DFT code (1 atoms): 8 s on 8 vCPUs (AMD EPYC).", "PBEsol relaxation of a clean slab, 2 runs (64 atoms): 21 to 381 s each on 16 vCPUs (AMD EPYC, Intel Xeon).", "PBEsol single point of a clean slab, with the search for lower states, in the DFT code (64 atoms): 325 s on 16 vCPUs (AMD EPYC).", "PBEsol states of a free atom in the DFT code (1 atoms): 14 s on 8 vCPUs (AMD EPYC).", "PBEsol points that settle a minimum, and its search for lower states, in the DFT code (65 atoms): 269 s on 16 vCPUs (AMD EPYC).", "PBEsol points that settle a saddle, and its search for lower states, in the DFT code (65 atoms): 214 s on 16 vCPUs (AMD EPYC 9R45).", "RPBE relaxation of a bulk metal in the DFT code (1 atoms): 7 s on 8 vCPUs (AMD EPYC).", "RPBE relaxation of a clean slab, 2 runs (64 atoms): 24 to 1,897 s each on 16 vCPUs (AMD EPYC, Intel Xeon).", "RPBE single point of a clean slab, with the search for lower states, in the DFT code (64 atoms): 338 s on 16 vCPUs (Intel Xeon 6975P-C).", "RPBE states of a free atom in the DFT code (1 atoms): 16 s on 8 vCPUs (AMD EPYC).", "RPBE points that settle a minimum, and its search for lower states, in the DFT code (65 atoms): 670 s on 16 vCPUs (Intel Xeon).", "RPBE points that settle a saddle, and its search for lower states, in the DFT code (65 atoms): 611 s on 16 vCPUs (AMD EPYC 9755)."]}